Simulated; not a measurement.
{"formula": "TiNbPd14", "space_group": "P4/mmm", "property": "Bader charges", "method": {"name": "r²SCAN, with Bader's analysis of the density", "program": "our DFT code", "known_error": "In our tests on over 100 crystals, our DFT code's and VASP's mean charges of an element differed by 0.01 e in the median, and by about 0.3 e at most, in perchlorates, where our DFT code's match a calculation with all the electrons."}, "notes": ["Sites are numbered by element in the order of the structure's list, and are given only where an element's atoms differ by 0.05 e or more.", "A Bader charge is not an oxidation state: in a salt it's usually smaller, and in an alloy it also counts how the atoms share the space.", "Our own script averages the atoms' charges, and gives any maximum of the density on a bond between two like atoms of a non-metal or metalloid to those atoms.", "Electrons between the atoms, as in an electride, count as an atom's unless the density has a maximum there."], "structure": {"cell": {"a": 5.541, "c": 7.817}, "sites": [["Ti", "1a", 0, 0, 0], ["Nb", "1c", 0.5, 0.5, 0], ["Pd", "1b", 0, 0, 0.5], ["Pd", "1d", 0.5, 0.5, 0.5], ["Pd", "2e", 0, 0.5, 0.5], ["Pd", "2f", 0, 0.5, 0], ["Pd", "8r", 0.249, 0.249, 0.2423]], "relaxed_in": "r²SCAN", "starting_structure": "a calculated one from the Alexandria database"}, "values": {"mean_charges_e": {"Ti": 1.61, "Nb": 1.57, "Pd": -0.23}, "charges_of_unlike_sites_e": {"Pd1": -0.08, "Pd2": -0.05, "Pd3": -0.06, "Pd4": -0.4, "Pd5": -0.27}, "mean_basin_volumes_Å3": {"Ti": 9.4, "Nb": 12.3, "Pd": 15.6}}, "ground_state": {"method": "r²SCAN", "program": "our DFT code", "energy_above_hull_meV_per_atom": 35, "magnetic_order": "none"}, "run_times": {"this_property": ["Our DFT code, r²SCAN single point with Bader charges (16 atoms, 864 k-points): 32 s on 16 vCPUs (Intel Xeon)."]}}